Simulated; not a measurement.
{"material": "amorphous SiO₂/largely crystalline HfO₂ with an oxide layer of Mo, at 10.9×10¹⁴ cations/cm²", "family": "thinner and thicker dipole layers between amorphous silica and largely crystalline hafnia", "design": {"dopant": "Mo", "codopant": null, "share": 50, "cations": 12}, "added_cations_1e14_per_cm2": {"Mo": 10.88}, "method": "Learned potentials made this structure. NEP89 quenched the two films, and PET-MAD relaxed them, and then, with every mass set to 25 u, melted the middle of the stack at 5000 K, held it at 3200 K for 4.5 ps, cooled it to 1400 K in 9 ps and then to 100 K, and relaxed it. r²SCAN at 500 eV (PAW, Γ point, dipole correction) then relaxed it for up to 12 steps, towards 0.12 eV/Å. Atoms tagged 0 stayed where the potentials put them, and those tagged 2 moved as one body. The undoped stacks' and crystalline oxides' values were calculated beforehand in the DFT code, with the same PAW files. A threshold shift is the vacuum step of a blank, which is the same stack with a layer of HfO₂, less this stack's. The blank's layer has as many cations as this one. What HSE06 adds to the blank is taken from a blank with eight. No cell was tested for whether bonds still join the silica to the hafnia.", "check_against_measurements": "At this dose the method failed its check. With La, Al and Y, mean shifts from the blank were 0.37 V off, where predicting no shift gives 0.29, though the three came out in the measured order. From the stack with no layer, which wasn't the check's zero, they were 0.20 V off. The measured values were interpolated or scaled from other doses, and the other elements and quantities are unchecked at this one. No measured shift was compared for Mo.", "limits": "There is no silicon channel, gate metal or fixed charge, and the layer was put at the interface by hand. The potentials have no explicit long-range electrostatics. PET-MAD's energies favour large dipoles more than r²SCAN's do, so it probably exaggerates differences between layers. The slab's free faces can set its gap. The melt's height is fixed by an assumed volume for each oxide, which the added thickness mostly repeats.", "note": "This is one small glass. Its step scatters from glass to glass by 0.6 to 1.2 V, depending on the layer, so only the mean of many is a prediction. A state's shares are as the DFT code divides it among the atoms, and another division would give other shares.", "zero_of_the_shifts": "The blank only adds HfO₂ to HfO₂, which should shift nothing, yet its vacuum step lies 0.41 ± 0.05 V from that of the stack with no layer, for an unknown cause. So the zero of these shifts is unsure by about that much, and those from the blank were mostly more negative than the measured ones.", "threshold_shift_of_all_cells_V": {"mean": -0.455, "standard_error": 0.092, "cells": 126, "mean_from_the_stack_with_no_layer": -0.041}, "r2SCAN": {"vacuum_step_hafnia_less_silica_eV": -1.776, "slab_gap_eV": 1.505, "highest_filled_state_shares": {"O": 0.95, "Si": 0.05, "Hf": 0.0, "Mo": 0.0}, "lowest_empty_state_shares": {"O": 0.37, "Si": 0.0, "Hf": 0.02, "Mo": 0.61}, "threshold_shift_V": 0.437, "largest_force_left_eV_per_angstrom": 1.031, "dopants": {"Mo": {"effective_coordination_number": 3.94, "oxygen_bond_angstrom": 1.788, "share_of_its_oxygens_on_Si": 0.07, "share_of_its_oxygens_on_Hf": 0.37}}, "Si_O_Si_bridges": 47, "oxygens_on_one_Si": 3, "O_O_bonds": 0}, "structure_from_the_learned_potentials": {"cell_angstrom": [10.5, 10.5, 33.0], "elements": "O O O O O O O O O O Si O O Si O Si O Si Si Si O O Si O Si Si O O O O O O O O O Si Si Si Si O O O O Si Si Si Si O O O O O O Si O Si Si Si O Si Si O O O Si O O O O O O O Hf O O Hf O O O Hf Hf O Hf O Hf Hf Hf Hf O Hf O O Hf O O O Hf Hf Hf O O O O O O O O O O O O Hf Hf O Hf Hf O O O Hf O O Hf O O O O O Hf O O O O O O Hf O O Hf O O O O Hf O Mo O Mo O O Mo O O O O Mo O O Mo O O O O Mo Mo Mo O O O O Mo O O O O Mo O O Mo O O O Mo O O O O O O O O O", "tags": "000000101001100110010111001110000001011111110011010100101011101010111111111211222211112211212122112222211112221211221211111121212122122122112222111111111111111111111111111111111111111111111111", "positions_angstrom": [[5.554, 1.892, 6.239], [6.562, 4.452, 5.731], [10.26, 9.547, 7.676], [0.335, 1.472, 8.795], [4.855, 10.169, 7.604], [3.696, 0.195, 5.263], [9.895, 4.34, 12.028], [0.95, 10.071, 5.35], [1.97, 9.417, 12.537], [6.982, 8.707, 7.704], [5.445, 3.518, 6.533], [3.047, 7.271, 13.234], [4.731, 0.942, 11.418], [2.313, 3.588, 6.167], [0.058, 5.784, 7.942], [3.555, 7.11, 9.575], [2.258, 4.918, 12.444], [0.138, 5.9, 6.328], [1.889, 1.726, 8.399], [3.314, 8.546, 12.269], [4.656, 7.613, 8.509], [2.176, 6.853, 8.764], [1.871, 6.16, 13.359], [7.849, 4.207, 10.143], [2.177, 0.62, 5.723], [10.296, 10.442, 9.005], [7.311, 4.206, 12.562], [1.954, 1.277, 11.735], [8.536, 2.05, 11.405], [8.821, 9.131, 5.646], [3.919, 3.954, 6.075], [5.776, 3.847, 8.123], [0.394, 7.495, 5.978], [2.238, 0.575, 7.331], [6.264, 9.827, 5.463], [5.658, 10.104, 11.467], [7.304, 8.705, 6.091], [3.364, 1.7, 11.021], [0.974, 5.876, 9.248], [9.603, 1.535, 18.91], [8.863, 10.498, 9.785], [6.252, 5.849, 9.946], [3.287, 8.244, 10.684], [2.843, 4.596, 10.978], [7.601, 5.665, 6.173], [6.919, 4.729, 8.927], [8.63, 0.447, 11.349], [4.808, 9.16, 12.507], [7.612, 5.646, 7.796], [3.804, 5.75, 10.414], [9.173, 5.46, 5.727], [10.007, 0.046, 12.171], [2.057, 3.175, 7.714], [10.387, 9.056, 6.134], [0.883, 9.866, 10.103], [5.102, 0.3, 6.119], [7.111, 5.418, 11.288], [5.566, 8.991, 8.469], [1.611, 4.513, 9.908], [1.052, 10.402, 11.644], [8.698, 3.303, 12.388], [7.103, 7.134, 5.636], [4.779, 10.009, 15.561], [1.957, 2.213, 5.3], [9.911, 5.961, 11.816], [1.336, 4.87, 5.817], [5.782, 9.474, 9.984], [8.368, 6.43, 11.715], [3.683, 3.26, 11.216], [0.107, 6.492, 10.455], [3.056, 1.502, 9.461], [7.21, 10.356, 11.918], [4.895, 2.732, 22.21], [9.715, 1.358, 21.91], [10.086, 6.843, 22.208], [1.282, 7.183, 26.205], [8.386, 4.347, 23.838], [8.226, 1.721, 23.896], [8.281, 5.817, 27.681], [10.032, 4.518, 27.309], [4.784, 1.934, 26.208], [4.784, 5.814, 27.677], [10.093, 0.264, 23.619], [6.324, 6.709, 18.223], [6.134, 10.301, 20.111], [8.265, 8.002, 22.355], [6.53, 9.767, 27.307], [6.534, 4.521, 27.308], [1.915, 4.772, 20.89], [6.483, 0.138, 23.602], [6.53, 8.294, 25.915], [4.568, 4.388, 23.327], [1.281, 1.932, 26.209], [10.118, 9.313, 21.922], [1.28, 8.623, 27.73], [8.28, 0.565, 27.684], [4.735, 8.086, 22.493], [9.805, 0.066, 20.257], [10.03, 9.768, 27.308], [3.033, 3.044, 25.923], [10.032, 3.044, 25.921], [8.279, 8.624, 27.727], [4.785, 3.374, 27.734], [8.265, 7.267, 20.186], [1.305, 6.926, 24.11], [1.318, 4.387, 23.672], [4.816, 6.833, 24.128], [4.778, 0.565, 27.68], [10.032, 8.294, 25.918], [3.032, 8.295, 25.918], [2.354, 2.395, 18.914], [8.281, 7.182, 26.202], [2.919, 5.476, 23.697], [1.246, 9.568, 23.865], [4.781, 7.183, 26.203], [3.033, 4.518, 27.31], [1.251, 1.517, 24.106], [1.282, 5.813, 27.678], [4.085, 0.315, 19.65], [6.534, 5.405, 23.622], [3.073, 6.785, 22.188], [9.796, 4.034, 21.898], [1.332, 8.126, 22.426], [6.691, 3.698, 22.364], [8.283, 3.375, 27.734], [8.238, 6.885, 24.062], [10.029, 5.765, 25.722], [1.665, 7.721, 20.346], [8.282, 1.932, 26.209], [4.785, 1.669, 24.008], [1.281, 3.372, 27.737], [3.024, 0.516, 25.723], [8.32, 9.617, 23.739], [3.032, 5.767, 25.723], [10.027, 0.516, 25.724], [2.934, 0.312, 23.635], [4.781, 8.622, 27.731], [6.529, 0.516, 25.723], [10.137, 5.426, 23.617], [4.77, 9.597, 23.939], [1.279, 0.564, 27.682], [6.533, 5.766, 25.72], [6.534, 3.045, 25.92], [3.03, 9.77, 27.308], [6.548, 3.754, 18.301], [2.259, 6.514, 16.547], [0.108, 6.137, 19.263], [4.979, 7.629, 18.597], [8.99, 2.65, 13.84], [8.536, 2.718, 16.823], [2.726, 1.284, 20.15], [0.344, 6.59, 13.022], [7.929, 2.579, 20.637], [1.912, 5.431, 17.9], [1.087, 7.707, 16.663], [2.052, 6.074, 19.821], [6.108, 7.279, 14.889], [6.65, 1.177, 18.649], [7.839, 7.661, 15.634], [4.656, 1.685, 17.096], [8.99, 4.265, 18.973], [8.871, 8.194, 14.442], [6.016, 1.07, 21.779], [8.508, 2.946, 22.305], [8.287, 2.778, 18.649], [9.38, 7.313, 18.854], [0.657, 2.77, 15.705], [5.919, 6.064, 12.382], [7.292, 9.147, 16.41], [8.01, 9.843, 20.209], [9.647, 2.056, 15.46], [8.8, 6.962, 17.152], [3.808, 7.335, 17.01], [10.101, 8.906, 18.889], [3.021, 1.73, 21.983], [5.892, 0.266, 16.569], [5.481, 9.328, 18.117], [3.822, 6.278, 19.417], [4.934, 3.024, 18.316], [5.216, 4.552, 14.775], [6.481, 9.185, 22.124], [3.063, 9.349, 22.162], [6.354, 5.591, 14.095], [6.526, 6.703, 22.168], [2.015, 5.693, 14.933], [5.09, 8.313, 20.315], [6.942, 1.098, 15.529], [4.106, 4.279, 17.575], [9.87, 0.384, 15.528], [4.56, 2.952, 20.164], [1.368, 0.163, 20.222], [7.933, 5.598, 14.978]]}, "structure_after_r2SCAN": {"cell_angstrom": [10.5, 10.5, 33.0], "elements": "O O O O O O O O O O Si O O Si O Si O Si Si Si O O Si O Si Si O O O O O O O O O Si Si Si Si O O O O Si Si Si Si O O O O O O Si O Si Si Si O Si Si O O O Si O O O O O O O Hf O O Hf O O O Hf Hf O Hf O Hf Hf Hf Hf O Hf O O Hf O O O Hf Hf Hf O O O O O O O O O O O O Hf Hf O Hf Hf O O O Hf O O Hf O O O O O Hf O O O O O O Hf O O Hf O O O O Hf O Mo O Mo O O Mo O O O O Mo O O Mo O O O O Mo Mo Mo O O O O Mo O O O O Mo O O Mo O O O Mo O O O O O O O O O", "tags": "000000101001100110010111001110000001011111110011010100101011101010111111111211222211112211212122112222211112221211221211111121212122122122112222111111111111111111111111111111111111111111111111", "positions_angstrom": [[5.554, 1.892, 6.239], [6.562, 4.452, 5.731], [10.26, 9.547, 7.676], [0.335, 1.472, 8.795], [4.855, 10.169, 7.604], [3.696, 0.195, 5.263], [9.9, 4.301, 12.276], [0.95, 10.071, 5.35], [2.01, 9.402, 12.53], [6.982, 8.707, 7.704], [5.445, 3.518, 6.533], [3.06, 7.281, 13.292], [4.7, 0.916, 11.43], [2.313, 3.588, 6.167], [0.058, 5.784, 7.942], [3.56, 7.083, 9.575], [2.254, 4.992, 12.426], [0.138, 5.9, 6.328], [1.889, 1.726, 8.399], [3.353, 8.526, 12.294], [4.656, 7.613, 8.509], [2.129, 6.866, 8.847], [1.857, 6.203, 13.381], [7.758, 4.083, 10.173], [2.177, 0.62, 5.723], [10.296, 10.442, 9.005], [7.324, 4.091, 12.679], [1.918, 1.256, 11.734], [8.658, 2.017, 11.682], [8.821, 9.131, 5.646], [3.919, 3.954, 6.075], [5.776, 3.847, 8.123], [0.394, 7.495, 5.978], [2.238, 0.575, 7.331], [6.264, 9.827, 5.463], [5.663, 10.1, 11.465], [7.304, 8.705, 6.091], [3.336, 1.687, 11.039], [0.938, 5.846, 9.274], [9.198, 0.568, 19.458], [8.88, 10.57, 9.821], [6.334, 5.878, 9.962], [3.329, 8.182, 10.725], [2.844, 4.591, 10.977], [7.601, 5.665, 6.173], [6.919, 4.729, 8.927], [8.663, 0.429, 11.408], [4.847, 9.14, 12.521], [7.612, 5.646, 7.796], [3.837, 5.686, 10.348], [9.173, 5.46, 5.727], [10.02, -0.079, 12.198], [2.057, 3.175, 7.714], [10.387, 9.056, 6.134], [0.883, 9.841, 10.095], [5.102, 0.3, 6.119], [7.108, 5.279, 11.302], [5.566, 8.991, 8.469], [1.604, 4.488, 9.921], [1.058, 10.355, 11.642], [8.742, 3.241, 12.7], [7.103, 7.134, 5.636], [4.282, 9.098, 15.821], [1.957, 2.213, 5.3], [9.882, 5.9, 11.901], [1.336, 4.87, 5.817], [5.79, 9.479, 9.983], [8.313, 6.304, 11.84], [3.646, 3.243, 11.282], [-0.001, 6.36, 10.48], [3.046, 1.513, 9.475], [7.21, 10.372, 11.922], [4.539, 1.66, 22.775], [9.492, 0.266, 22.539], [9.708, 5.728, 22.782], [0.911, 6.018, 26.788], [8.032, 3.211, 24.44], [7.857, 0.564, 24.462], [7.911, 4.652, 28.264], [9.662, 3.353, 27.892], [4.414, 0.768, 26.791], [4.414, 4.649, 28.26], [9.735, -0.893, 24.204], [5.95, 5.69, 18.787], [5.795, 9.251, 20.722], [7.911, 6.876, 22.953], [6.16, 8.601, 27.89], [6.164, 3.356, 27.891], [1.632, 3.796, 20.849], [6.125, -0.969, 24.175], [6.16, 7.129, 26.498], [4.201, 3.285, 23.916], [0.91, 0.767, 26.792], [9.707, 8.207, 22.455], [0.91, 7.458, 28.313], [7.909, -0.6, 28.267], [4.383, 6.974, 23.039], [9.44, -0.91, 20.853], [9.659, 8.603, 27.891], [2.662, 1.878, 26.506], [9.662, 1.879, 26.504], [7.908, 7.458, 28.31], [4.415, 2.209, 28.317], [7.874, 6.251, 20.764], [0.922, 5.795, 24.678], [0.999, 3.282, 24.123], [4.458, 5.726, 24.698], [4.408, -0.601, 28.263], [9.662, 7.128, 26.501], [2.661, 7.13, 26.501], [1.932, 1.253, 19.637], [7.911, 6.017, 26.785], [2.572, 4.404, 24.269], [0.882, 8.412, 24.406], [4.41, 6.017, 26.786], [2.662, 3.353, 27.893], [0.898, 0.363, 24.693], [0.912, 4.648, 28.261], [3.773, -0.737, 20.237], [6.18, 4.289, 24.203], [2.704, 5.73, 22.775], [9.435, 2.947, 22.455], [0.962, 6.986, 22.963], [6.334, 2.599, 22.954], [7.912, 2.21, 28.317], [7.865, 5.739, 24.64], [9.659, 4.6, 26.305], [1.151, 6.538, 20.85], [7.912, 0.766, 26.792], [4.408, 0.534, 24.584], [0.911, 2.206, 28.32], [2.654, -0.649, 26.306], [7.943, 8.466, 24.329], [2.661, 4.602, 26.306], [9.657, -0.65, 26.307], [2.57, -0.809, 24.211], [4.411, 7.457, 28.314], [6.158, -0.649, 26.306], [9.789, 4.282, 24.177], [4.428, 8.451, 24.474], [0.908, -0.602, 28.265], [6.163, 4.601, 26.303], [6.164, 1.88, 26.503], [2.66, 8.604, 27.891], [5.88, 2.708, 18.372], [2.074, 6.504, 16.602], [-0.436, 4.958, 19.464], [4.684, 6.752, 19.06], [8.916, 2.676, 14.213], [8.257, 1.822, 17.291], [2.33, 0.069, 20.782], [0.333, 6.639, 13.021], [7.616, 1.361, 21.31], [1.382, 5.413, 17.796], [1.241, 7.96, 16.694], [1.502, 5.144, 19.865], [6.044, 7.014, 14.815], [6.336, 0.371, 19.342], [7.65, 7.048, 15.959], [4.125, 0.542, 17.814], [7.994, 3.202, 19.695], [8.965, 7.684, 15.152], [5.639, -0.011, 22.372], [8.167, 1.833, 22.897], [7.753, 1.622, 19.081], [8.872, 6.294, 19.344], [0.339, 2.697, 16.378], [5.793, 5.758, 12.342], [6.894, 8.49, 16.716], [7.671, 8.876, 20.594], [9.466, 1.875, 15.828], [8.255, 6.266, 17.617], [3.753, 6.738, 17.282], [9.733, 7.787, 19.445], [2.649, 0.617, 22.553], [5.326, -0.677, 16.918], [5.284, 8.462, 18.633], [3.276, 5.597, 19.556], [4.34, 2.054, 18.885], [4.892, 4.403, 14.674], [6.161, 8.127, 22.615], [2.692, 8.281, 22.683], [6.152, 5.332, 14.067], [6.145, 5.622, 22.754], [1.903, 5.716, 14.955], [4.759, 7.288, 20.818], [6.219, 0.436, 16.024], [3.229, 3.216, 18.353], [9.93, 0.29, 15.562], [4.26, 1.978, 20.765], [0.982, -1.066, 20.718], [7.662, 5.212, 15.191]]}, "run_times": ["melt and quench of 2 cells with the learned potential PET-MAD, 64 runs (192 atoms): 2,609 to 7,186 s each on 4 vCPUs (AMD EPYC, Intel Xeon).", "r²SCAN relaxation, 127 runs (192 atoms): 134 to 1,825 s each on 16 vCPUs (AMD EPYC, Intel Xeon).", "HSE06 single point, 4 runs (192 atoms): 673 to 874 s each on 16 vCPUs (AMD EPYC)."]}